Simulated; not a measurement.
{"formula": "YInSn2Cl8", "space_group": "P-1", "property": "relaxed structure and formation energy", "method": {"name": "r²SCAN+rVV10", "program": "dft"}, "notes": ["The values with spin–orbit coupling rest on a further run, with no atom moved. All the others leave it out.", "The hull is built from a list of measured and predicted phases of these elements, in the same method. Most of those were relaxed by a learned potential and then loosely by DFT, which in a few left the potential's cell as it was.", "In our tests the cohesive energies of 22 transition metals missed by 0.4 eV per atom on average, and a compound carries its elements' errors in proportion.", "A label such as Cl1 counts that element's sites, in the structure's order.", "Our list of phases has no other structure of this formula, so none was compared.", "The gap of a halide in r²SCAN+rVV10 is typically 25 to 35% too narrow, by our tests."], "caution": "Some of these results are doubtful; see the notes after them.", "structure": {"cell": {"a": 5.983, "b": 6.556, "c": 9.122, "alpha": 84.01, "beta": 87.47, "gamma": 90.86}, "sites": [["Y", "1a", 0, 0, 0], ["In", "1b", 0, 0, 0.5], ["Sn", "2i", 0.534, 0.5147, 0.7434], ["Cl", "2i", 0.2232, 0.839, 0.7886], ["Cl", "2i", 0.256, 0.3392, 0.9621], ["Cl", "2i", 0.263, 0.864, 0.215], ["Cl", "2i", 0.2503, 0.3905, 0.5729]], "relaxed_in": "r²SCAN+rVV10", "before_relaxation": {"source": "a calculated one from the Alexandria database", "space_group": "P-1", "cell": {"a": 6.464, "b": 6.875, "c": 8.968, "alpha": 86.65, "beta": 88.22, "gamma": 88.23}, "sites": [["Y", "1a", 0, 0, 0], ["In", "1b", 0, 0, 0.5], ["Sn", "2i", 0.4948, 0.4863, 0.7497], ["Cl", "2i", 0.2163, 0.8238, 0.7883], ["Cl", "2i", 0.2406, 0.3131, 0.9654], ["Cl", "2i", 0.2491, 0.8594, 0.215], ["Cl", "2i", 0.2804, 0.36, 0.5407]]}}, "values": {"formation_energy_eV_per_atom": -1.632, "energy_above_hull_meV_per_atom": 62, "cohesive_energy_eV_per_atom": 3.67, "band_gap_eV": 3.02, "gap_is_direct": false, "least_direct_gap_eV": 3.17, "density_g_per_cm3": 3.39, "volume_Å3_per_atom": 29.62, "magnetic_order": "none", "formation_energy_with_spin_orbit_eV_per_atom": -1.625, "band_gap_with_spin_orbit_eV": 2.98, "least_direct_gap_with_spin_orbit_eV": 3.12, "dimensions_of_bonding": 3, "is_polar": false, "nearest_neighbours_Å": {"Sn–Cl": 2.53, "Y–Cl": 2.62, "In–Cl": 3.09}, "neighbours": {"Y": "6 Cl (2 at 2.62 and 4 at 2.66 Å) [YCl₆ octahedron, angles 84 to 96°]", "In": "6 Cl (2 at 3.09, 2 at 3.10 and 2 at 3.19 Å)", "Sn": "6 Cl at 2.53 to 3.24 Å", "Cl1 and Cl3": "1 Y at 2.62 to 2.66 Å, 1 Sn at 2.78 to 2.90 Å and 1 In at 3.10 to 3.19 Å", "Cl2": "1 Y at 2.66 Å and 2 Sn at 2.69 and 3.24 Å", "Cl4": "2 Sn at 2.53 and 3.11 Å and 1 In at 3.09 Å"}, "lowest_mixture_of_other_formulas": [{"formula": "InCl3", "space_group": "C2/m", "share_of_atoms": 0.333, "formation_energy_eV_per_atom": -1.461, "structure_is_by_analogy": true}, {"formula": "YCl3", "space_group": "Cmcm", "share_of_atoms": 0.333, "formation_energy_eV_per_atom": -2.705, "structure_is_from": "our own calculations"}, {"formula": "SnCl2", "space_group": "Pnma", "share_of_atoms": 0.25, "formation_energy_eV_per_atom": -1.218, "structure_is_from": "the Materials Project"}, {"formula": "Sn", "share_of_atoms": 0.083}], "energy_above_that_mixture_meV_per_atom": 62}, "notes_on_the_results": {"notes": ["DFT reaches this structure both by itself and after a learned potential has taken the relaxation's first steps. No distortion of lower symmetry was looked for, except any that an order of spins or orbitals brings, so the crystal may be unstable against one.", "The crystal's relaxation moved far from the starting structure.", "Through its 6 Cl, Y shares edges with 2 In, and corners with 8 Sn. Through its 6 Cl, In shares edges with 2 Y, and corners with 8 Sn. Through its 6 Cl, Sn shares edges with 2 Sn, and corners with 4 Y and 4 In.", "The formation energy is relative to hcp Y (ferromagnetic in r²SCAN+rVV10, unlike the real metal; the moments lower that metal by about 40 meV per Y atom), fcc In, grey Sn and Cl₂ molecules.", "The YCl₃ in the mixture lies 29 meV per atom below a measured form, which is in space group C2/m (COD 1528118).", "No moments survive from a start with parallel spins.", "The band gap is indirect, from the zone-boundary point k = (0, 0, 0.5) to a point near k = (0.25, −0.4, 0.08). The least direct gap lies at the zone-boundary point k = (0, 0.5, 0.5). Here k is in the reciprocal axes of the conventional cell."], "on_the_method": {"known_error": "On compounds with a large volume per atom in our tests, it missed measured formation enthalpies by 0.06 eV per atom and volumes by 1.7% on average. Its competing phases and elements may have used any of our builds. Put on one zero, their energies agreed within 0.13 meV per atom in nine of ten, but about one magnetic run in fifty ended in another state."}}, "run_times": {"relaxation_and_ground_state": ["The learned potential PET-MAD, first guess at the structure, which DFT may not use (12 atoms): 11 s on 4 vCPUs (Intel Xeon).", "r²SCAN+rVV10 single point, 2 runs (12 atoms, 24 k-points, spin-polarised): 8 to 11 s each on 16 vCPUs (Intel Xeon).", "r²SCAN+rVV10 single point (12 atoms, 18 k-points): 15 s on 4 vCPUs (Intel Xeon).", "r²SCAN+rVV10 relaxation, 4 runs (12 atoms): from 7 s (18 k-points, 2 steps) to 35 s (24 k-points, 11 steps) on 16 vCPUs (Intel Xeon), summing to 73 s.", "r²SCAN+rVV10 single point with band energies, 2 runs (12 atoms, 32 k-points): 13 s (bands at 113 k-points) and 14 s (bands at 82 k-points) on 16 vCPUs (Intel Xeon).", "r²SCAN+rVV10+SOC single point with band energies (12 atoms, 18 k-points, bands at 14 k-points): 14 s on 16 vCPUs (Intel Xeon).", "Together these used 37 vCPU-minutes."]}}